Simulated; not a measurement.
{"subject": "a clean grain boundary", "material": "Re (hcp)", "boundary": "(10-13)[1-210] symmetric tilt boundary", "method": "Plane-wave PAW DFT in our DFT code, at 0 K, without vibrations or spin–orbit coupling. The cell is a periodic bicrystal of 36 atoms, with two equivalent boundaries about 11 Å apart. r²SCAN relaxed its atoms (to 0.01 eV/Å, from a shaken start in place of the program's test for saddles) and its third vector, with the other two held at r²SCAN's bulk lattice. The boundary's energy is the bicrystal's excess over the perfect crystal, on the same k-points in the plane. The work of separation is the energy to part one boundary into two faces in the same repeat, so it has no plastic work and no larger reconstruction. The faces are as the cut leaves them, and may keep part of the boundary. r²SCAN relaxed the faces on a coarser mesh, and their energy is on the bicrystal's. The values in PBEsol and RPBE are single points on r²SCAN's structures, scaled evenly to each method's own bulk volume. The bicrystal's mesh has 150 k-points, a Gaussian smearing of 0.15 eV is extrapolated to none, and the smooth cutoff's middle is 450 eV in r²SCAN, 450 eV in PBEsol and 450 eV in RPBE. The search for lower electronic states was on for these energies.", "search": "Potentials only proposed the structures. 1,674 trials, many with annealing, varied the grains' slide and the boundary's number of atoms, in repeats of up to 3 coincidence cells. Most ran on the learned potential NEP89, and the learned potential PET-MAD ranked the best. The first two searches, which were independent, ended on the same energy. No other form came close on the potential, and r²SCAN relaxed this one. The cut is the weakest that the potential found among 23 flat and wavy ones, with the two weakest compared in r²SCAN.", "lab_check": "This sort missed its lab check, of clean boundaries in metals. The median of three of our higher-energy boundaries stood for a polycrystal. The energies were measured hot, and ours are at 0 K. Works of separation are unchecked.", "our_tests": "These are of samples from all our crystals. Of 62 boundaries searched again, about three times as long and from other seeds, 4 fell by 3 to 5% in energy and no other by over 1%. In 30, grains 1.7 times as thick changed the energy by 1.3% on average (at most 6.5%), and the excess volume by 0.03 Å (10% of its mean). Relaxing 13 again, with no symmetry and the program's own tolerances and test for saddles, left 12 within 0.5%, while one grain of the other transformed. On six, VASP's r²SCAN was within 3% of our DFT code's in the work of separation, and in the energy within 4%, or 0.003 J/m² for a twin of 0.02.", "geometry": {"relation": "The upper grain is the lower one turned by 180° about the boundary's normal.", "disorientation_deg": 64, "lower_grain's_directions": {"x": "[1-210]", "y": "[30-3-2]"}, "r²SCAN_lattice_constants_A": [2.758, 2.758, 4.462], "in_series": ["symmetric tilt about [1-210], at 64° (the tilt angle, which is 0° on (0001))", "twins by 180° about the boundary's normal"]}, "boundary_energy_J_m2": {"r²SCAN": 0.571, "PBEsol": 0.597, "RPBE": 0.541}, "work_of_separation_J_m2": {"r²SCAN": 6.36, "PBEsol": 6.79, "RPBE": 5.62}, "agreement": "The methods agree on the sign of the boundary's energy, and span 10% of r²SCAN's value. The methods agree on the sign of the work of separation, and span 18% of r²SCAN's value.", "r²SCAN_plain_faces": {"about": "r²SCAN relaxed the perfect crystal's slab, 14 Å thick or more and in its smallest repeat, at the flat cut on this plane that the potential found weakest. Where the grains' planes differ, it's the mean of their two slabs. The work to those faces is the work of that cleaving less the boundary's energy.", "work_of_cleaving_the_perfect_crystal_J_m2": 6.96, "work_of_separation_to_those_faces_J_m2": 6.39}, "r²SCAN_form": {"about": "A bond joins atoms within 3.32 Å. An atom is disturbed if its nearest shells, of twelve or more atoms, lie, as a root mean square, over a tenth of the shortest bond from their places in either grain. A hole's radius is the distance from its middle to the nearest nucleus. Counts are for one boundary.", "excess_volume_A3_per_A2": 0.07, "repeat_in_coincidence_cells": 1, "repeat's_area_A2": 23.3, "the_boundary's_plane_is": "a mirror", "disturbed_atoms_per_nm2": 17.2, "net_bonds_missing_per_nm2": 4.3, "bonds_cut_in_separation_per_nm2": 51.5, "shortest_distances_A": {"bicrystal": {"Re–Re": 2.55}, "bulk": {"Re–Re": 2.74}}, "roomiest_hole's_radius_A": {"bicrystal": 2.08, "bulk": 1.94}}, "r²SCAN_sites": {"about": "The 3 most disturbed of the boundary's unlike sites, and then the bulk's.", "columns": ["element", "height_over_the_boundary_A", "in_each_repeat", "bonds", "shortest_bond_A", "mean_bond_A", "voronoi_volume_A3", "bader_charge_e"], "rows": [["Re", 0.0, 1, 12, 2.69, 2.73, 14.5, -0.03], ["Re", 0.0, 1, 12, 2.76, 2.8, 15.7, 0.01], ["Re", 1.28, 2, 11, 2.55, 2.72, 14.9, -0.01], ["Re", "bulk", null, 12, 2.74, 2.75, 14.7, 0.0]]}, "r²SCAN_structure": {"about": "The relaxed bicrystal, in Cartesian Å. One boundary lies at z = 11.43, and the other at about 0.", "cell": [[2.758, 0.0, 0.0], [-1.379, 8.442, 0.0], [0.0, 0.0, 22.862]], "atoms": ["Re 0.69 5.80 0.00", "Re 2.07 1.26 0.00", "Re 0.71 3.30 1.28", "Re -0.68 7.83 1.38", "Re -0.68 5.35 2.38", "Re 2.08 1.42 2.69", "Re 0.70 7.33 3.72", "Re 0.69 3.47 3.95", "Re 0.70 0.93 4.99", "Re -0.68 5.49 5.18", "Re 2.08 2.96 6.25", "Re 0.70 7.51 6.44", "Re 0.69 4.97 7.48", "Re 0.70 1.11 7.72", "Re -0.68 7.02 8.75", "Re 2.08 3.09 9.05", "Re 2.07 0.61 10.05", "Re 0.71 5.14 10.15", "Re -0.69 7.18 11.43", "Re 0.69 2.64 11.43", "Re 0.67 5.14 12.71", "Re 2.06 0.61 12.82", "Re 2.06 3.09 13.81", "Re -0.70 7.02 14.12", "Re 0.68 1.11 15.15", "Re 0.68 4.97 15.38", "Re 0.68 7.51 16.43", "Re 2.06 2.96 16.62", "Re -0.70 5.49 17.68", "Re 0.68 0.93 17.87", "Re 0.68 3.47 18.91", "Re 0.68 7.33 19.15", "Re 2.06 1.42 20.18", "Re -0.70 5.35 20.48", "Re -0.70 7.83 21.48", "Re 0.67 3.30 21.59"]}, "run_times": ["search for the boundary's low forms, on the learned potential NEP89 (in LAMMPS) and the learned potential PET-MAD, 2 runs: 306 to 425 s each on 16 vCPUs (AMD EPYC).", "r²SCAN relaxation of the bulk, in our DFT code (2 atoms): 26 s on 16 vCPUs (AMD EPYC).", "r²SCAN relaxation of one form of the boundary, with single points of it and of the perfect crystal, in our DFT code (36 atoms): 229 s on 16 vCPUs (AMD EPYC 9755).", "r²SCAN single points of the bicrystal and the perfect crystal, in our DFT code (18 atoms): 762 s on 16 vCPUs (Intel Xeon 6975P-C).", "search for the weakest cut, on the learned potential PET-MAD (36 atoms): 46 s on 16 vCPUs (Intel Xeon).", "r²SCAN relaxation and single point of the cleaved cell, in our DFT code, 3 runs (24 to 36 atoms): 170 to 893 s each on 16 vCPUs (AMD EPYC, AMD EPYC 9755, Intel Xeon 6975P-C).", "PBEsol relaxation of the bulk, in our DFT code (2 atoms): 17 s on 16 vCPUs (AMD EPYC).", "PBEsol single points of the bicrystal and the perfect crystal, in our DFT code (36 atoms): 583 s on 16 vCPUs (Intel Xeon).", "PBEsol single point of the cleaved cell, in our DFT code (36 atoms): 345 s on 16 vCPUs (AMD EPYC).", "RPBE relaxation of the bulk, in our DFT code (2 atoms): 18 s on 16 vCPUs (AMD EPYC).", "RPBE single points of the bicrystal and the perfect crystal, in our DFT code (18 atoms): 231 s on 16 vCPUs (AMD EPYC).", "RPBE single point of the cleaved cell, in our DFT code (36 atoms): 220 s on 16 vCPUs (AMD EPYC).", "search for the perfect crystal's weakest flat cut, on the learned potential PET-MAD (24 atoms): 24 s on 8 vCPUs (AMD EPYC)."]}